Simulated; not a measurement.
{"formula": "C4H9N4Sb", "space_group": "P-1", "property": "relaxed structure and formation energy", "method": {"name": "r²SCAN+rVV10", "program": "dft", "known_error": "On molecular and organic crystals with hydrogen in our tests, none with a Hubbard U, it put 14 formation energies 0.1 eV per atom below their measured enthalpies, and made volumes 5% too small, on average. Its competing phases and elements may have used any of our builds. Put on one zero, their energies agreed within 0.13 meV per atom in nine of ten, but about one magnetic run in fifty ended in another state."}, "notes": ["The values with spin–orbit coupling rest on a further run, with no atom moved. All the others leave it out.", "The hull is built from a list of measured and predicted phases of these elements, in the same method. Most of those were relaxed by a learned potential and then loosely by DFT, which in a few left the potential's cell as it was.", "The formation energy leaves out zero-point energy, which matters with so much hydrogen.", "The cohesive energy is relative to free atoms, and not to free molecules.", "An organic compound can lie far above the hull and still keep, since its bonds change only over high barriers.", "The groups are judged by their atoms' distances, and leave out bonds to metals.", "A label such as C1 counts that element's sites, in the structure's order.", "Our list of phases has no other structure of this formula, so none was compared.", "r²SCAN makes azides too stable beside N₂. In our tests without dispersion, 11 metal azides all came out below their measured formation enthalpies (Gray and Waddington, 1956, Proc. R. Soc. Lond. A 235, 106), by 0.5 to 1.1 eV for each N₃ group. So an azide can seem stable though the real one would release energy by giving off N₂.", "In a crystal of molecules, the gap in r²SCAN+rVV10 was typically 35 to 45% narrower than by G₀W₀ in our tests."], "values": {"formation_energy_eV_per_atom": 0.004, "energy_above_hull_meV_per_atom": 255, "cohesive_energy_eV_per_atom": 4.1, "band_gap_eV": 2.74, "gap_is_direct": false, "least_direct_gap_eV": 2.81, "density_g_per_cm3": 2.12, "volume_Å3_per_atom": 10.24, "magnetic_order": "none", "formation_energy_with_spin_orbit_eV_per_atom": 0.006, "band_gap_with_spin_orbit_eV": 2.71, "least_direct_gap_with_spin_orbit_eV": 2.79, "covalent_groups_of_non_metals_per_formula_unit": {"C4H9N": 1, "N3": 1}, "dimensions_of_bonding": 0, "is_polar": false, "nearest_neighbours_Å": {"C–H": 1.09, "N–N": 1.15, "C–N": 1.47, "Sb–N": 2.03}, "neighbours": {"Sb": "3 N (2 at 2.03 and 1 at 2.22 Å) [distorted SbN₃ trigonal pyramid; 1 more N at 2.84 Å]", "C1, C3 and C4": "3 H at 1.09 Å and 1 C at 1.53 Å", "C2": "1 N at 1.47 Å and 3 C at 1.53 Å", "N1": "1 N at 1.21 Å and 1 Sb at 2.22 Å (N–N–Sb 108°)", "N2": "1 C at 1.47 Å and 2 Sb at 2.03 Å", "N3": "2 N at 1.15 and 1.21 Å (178° apart)", "N4": "1 N at 1.15 Å", "H1, H2, H3, H4, H5, H6, H7, H8 and H9": "1 C at 1.09 Å"}, "shortest_distances_of_other_pairs_Å": {"Sb–Sb": 3.17}, "lowest_mixture_of_other_formulas": [{"formula": "NH3", "space_group": "P2_13", "share_of_atoms": 0.556, "formation_energy_eV_per_atom": -0.365, "structure_is_from": "the Materials Project"}, {"formula": "C3H6N6", "space_group": "P2_1/c", "share_of_atoms": 0.208, "formation_energy_eV_per_atom": -0.23}, {"formula": "C", "share_of_atoms": 0.181}, {"formula": "Sb", "share_of_atoms": 0.056}], "energy_above_that_mixture_meV_per_atom": 255}, "measured": ["Measured at 213 K: a = 6.624 Å, b = 6.920 Å, c = 8.969 Å, α = 99.40°, β = 97.80° and γ = 100.97° (Inorganic Chemistry, 2001; COD 4320095). The relaxed volume is 6.0% smaller. In the measured cell, the relaxed fractional coordinates put the farthest atom 0.63 Å from its measured place.", "Measured: volume 10.90 Å³/atom (213 K, diffraction)."], "structure": {"cell": {"a": 6.589, "b": 6.842, "c": 8.566, "alpha": 98.18, "beta": 97.39, "gamma": 102.18}, "sites": [["Sb", "2i", 0.1426, 0.3401, 0.0063], ["C", "2i", 0.0663, 0.7777, 0.3929], ["C", "2i", 0.2201, 0.7164, 0.2865], ["C", "2i", 0.3461, 0.585, 0.3679], ["C", "2i", 0.3708, 0.9056, 0.2572], ["N", "2i", 0.0613, 0.8605, 0.8652], ["N", "2i", 0.1009, 0.5987, 0.1334], ["N", "2i", 0.2012, 0.7808, 0.8328], ["N", "2i", 0.3308, 0.6995, 0.8041], ["H", "2i", -0.0232, 0.875, 0.3378], ["H", "2i", 0.0437, 0.3569, 0.5877], ["H", "2i", 0.151, 0.8635, 0.5087], ["H", "2i", 0.2429, 0.4436, 0.3833], ["H", "2i", 0.284, 1.0041, 0.2015], ["H", "2i", 0.4268, 0.6651, 0.4863], ["H", "2i", 0.4655, 0.5475, 0.299], ["H", "2i", 0.4655, 0.9939, 0.3689], ["H", "2i", 0.4771, 0.8621, 0.1777]], "relaxed_in": "r²SCAN+rVV10", "before_relaxation": {"source": "a measured one from the Crystallography Open Database", "space_group": "P-1", "cell": {"a": 6.624, "b": 6.92, "c": 8.969, "alpha": 99.4, "beta": 97.8, "gamma": 100.97}, "sites": [["Sb", "2i", 0.1315, 0.3333, 0.0067], ["C", "2i", 0.072, 0.8053, 0.3708], ["C", "2i", 0.2142, 0.7046, 0.2822], ["C", "2i", 0.2944, 0.5581, 0.3706], ["C", "2i", 0.3923, 0.8642, 0.2599], ["N", "2i", 0.0752, 0.8588, 0.8804], ["N", "2i", 0.096, 0.5929, 0.1313], ["N", "2i", 0.2162, 0.7779, 0.8473], ["N", "2i", 0.3446, 0.6995, 0.8167], ["H", "2i", 0.0204, 0.8998, 0.3149], ["H", "2i", 0.0448, 0.2953, 0.6165], ["H", "2i", 0.1489, 0.8761, 0.4707], ["H", "2i", 0.1776, 0.4575, 0.3832], ["H", "2i", 0.3369, 0.9562, 0.2033], ["H", "2i", 0.3703, 0.6297, 0.4706], ["H", "2i", 0.3867, 0.4934, 0.3146], ["H", "2i", 0.4693, 0.9375, 0.3592], ["H", "2i", 0.4848, 0.8012, 0.2029]]}}, "notes_on_the_results": {"notes": ["DFT reaches this structure both by itself and after a learned potential has taken the relaxation's first steps. No distortion of lower symmetry was looked for, except any that an order of spins or orbitals brings, so the crystal may be unstable against one.", "Its volume ends 6% smaller than in the measured structure from which it began. The calculation leaves out thermal and zero-point expansion.", "Through its 3 N, Sb shares an edge with 1 Sb. That count leaves out C.", "The strongest bonds, judged by their lengths, form separate Sb₂C₈N₈H₁₈ groups, and the shortest contact between those is H–H at 2.22 Å. Between atoms other than H it is N–N at 3.08 Å.", "The formation energy is relative to rhombohedral Sb, graphite, N₂ molecules and H₂ molecules.", "No moments survive from a start with parallel spins.", "The band gap is indirect, from a point near k = (0.19, 0.12, −0.27) to the zone-boundary point k = (0.5, 0, −0.5). The least direct gap lies at the zone-boundary point k = (0.5, 0, −0.5). Here k is in the reciprocal axes of the conventional cell."]}, "run_times": {"relaxation_and_ground_state": ["The learned potential PET-MAD, first guess at the structure, which DFT may not use (36 atoms): 31 s on 4 vCPUs (AMD EPYC).", "r²SCAN+rVV10 single point, 3 runs (36 atoms): from 6 s (18 k-points) to 10 s (30 k-points, spin-polarised) on 16 vCPUs (AMD EPYC), summing to 24 s.", "r²SCAN+rVV10 relaxation, 4 runs (36 atoms): from 8 s (30 k-points, 2 steps) to 27 s (30 k-points, 17 steps) on 16 vCPUs (AMD EPYC), summing to 68 s.", "r²SCAN+rVV10 single point with band energies, 3 runs (36 atoms, 30 k-points): from 8 s (bands at 22 k-points) to 10 s (bands at 15 k-points) on 16 vCPUs (AMD EPYC), summing to 28 s.", "r²SCAN+rVV10+SOC single point with band energies (36 atoms, 18 k-points, bands at 13 k-points): 12 s on 16 vCPUs (AMD EPYC).", "Together these used 37 vCPU-minutes."]}}